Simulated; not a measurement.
{"formula": "Nd2Ir3Ge5", "space_group": "Ibam", "property": "optical response and colour of a metal", "method": {"name": "r²SCAN", "program": "our DFT code", "known_error": "In our tests on 21 metals, its reflectance near 633 nm missed the measured one by 4 percentage points in the median, but by 19 to 28 in copper, TiN and AuAl₂, and in an earlier test by 38 in VN."}, "notes": ["The spectrum is that of independent particles, without local fields or spin–orbit coupling. The free electrons' damping isn't calculated, but taken as 0.1 eV. The transitions between bands are smeared by 0.1 eV, and their lifetimes, which would smooth peaks and dips, are left out.", "A reflectance is a flat surface's at normal incidence, and the colour is that of its mirror reflection in daylight. They and ε are means over polarisations. The film is free-standing and has that mean ε, and the sunlight is AM1.5G. The sphere is far smaller than the wavelength, and a value for a range is a mean over photon energy.", "The 4f electrons of Nd are held in the core, so every transition from or to them is missing.", "The lowest plasmon is taken as the first energy at which ε₁ rises through zero with an ε₂ under 2, or under 5 if that zero is sharp. The strongest peak of energy loss can lie far higher. Over 8 eV ε₁ often grazes zero, so the plasmon can be many eV wide, and another zero could have counted. Its energy hasn't been tested against measurement.", "The remaining notes are on the crystal's structure and ground state.", "Nd is calculated as trivalent, with its 4f electrons held in the core, so their moment and levels are left out. Its PAW file is pslibrary's, regenerated with an added f projector that was set by agreement with VASP.", "The ground state's values with spin–orbit coupling are our DFT code's without it, plus the changes that VASP finds in r²SCAN, since our DFT code can't add it with our PAW files that hold 4f electrons in the core."], "structure": {"cell": {"a": 10.2, "b": 11.9, "c": 6.095}, "sites": [["Nd", "8j", 0.2289, 0.3678, 0], ["Ir", "4a", 0, 0, 0.25], ["Ir", "8j", 0.1102, 0.6409, 0], ["Ge", "4b", 0.5, 0, 0.25], ["Ge", "8g", 0, 0.2259, 0.25], ["Ge", "8j", 0.1588, 0.1006, 0]], "relaxed_in": "r²SCAN", "starting_structure": "a calculated one from the Materials Project"}, "values": {"unscreened_plasma_energy_of_free_electrons_eV": 2.53, "least_unscreened_plasma_energy_over_polarisations_eV": 2.43, "polarisation_of_plasmon_and_onset": "none, as they are those of the mean ε", "lowest_plasmon_eV": 17.13, "interband_onset_eV": null, "reflectance_percent": {"450 nm": 43, "550 nm": 42, "633 nm": 44, "650 nm": 44}, "permittivity_at_633_nm": {"ε1": 6.2, "ε2": 15}, "interband_ε2": {"0.5 eV": 61, "0.75 eV": 31, "1 eV": 21, "1.25 eV": 21, "1.5 eV": 19, "2 eV": 14, "3 eV": 14, "5 eV": 11}, "colour_CIELAB": {"L*": 71, "a*": 1, "b*": 0, "C*": 1}, "sunlight_absorbed_by_an_opaque_piece_percent": 51, "daylight_through_a_10_nm_film_percent": 31, "width_of_hyperbolic_range_eV": 0.0, "absorption_of_a_small_sphere_in_water_um2_per_um3": {"400 to 700 nm": 12, "700 to 1350 nm": 6.5}, "mean_interband_ε2_from_800_to_2500_nm": 27}, "ground_state": {"method": "r²SCAN", "program": "our DFT code", "energy_above_hull_meV_per_atom": 0, "magnetic_order_without_4f_moments": "none"}, "notes_on_the_results": {"notes": ["The free electrons' plasma energy is 2.53 eV (2.5 along a, 2.4 along b and 2.6 along c). The mean ε₁ first rises through zero at 0.99 eV, but with an ε₂ of 22 that is too damped to count as a plasmon. The lowest zero that is sharp, or has little loss, is the plasmon at 17.13 eV.", "The mean ε₂ of the transitions between bands is already over 1 at 0.3 eV, the lowest energy that is looked at, so no onset is given. A clear window, in which it stays under 1 just above the plasmon, is looked for only where the plasmon lies under 5 eV.", "The absorption of a small sphere of it in water has no strong, clear peak between 0.5 and 5 eV, but rises to 45 μm² per μm³ by 5 eV. The sphere's plasmon needs ε₁ near −3.5 and a small ε₂.", "From 4.72 eV to 5.38 eV, ε₁ is negative for one polarisation and positive for another, and that is the widest of several such stretches. But to count as hyperbolic it has to be larger in size than ε₂ in both, and no such range is 0.05 eV wide. Within that stretch it comes nearest at 4.87 eV, where ε is −0.61 + 12i along a, −0.31 + 12i along b and 0.55 + 11i along c."]}, "run_times": {"this_property": ["Our DFT code, r²SCAN single point with independent-particle optics (20 atoms, 192 k-points, 96-point k-mesh for the optics, 303 bands, k·p interpolation between the k-points): 2.0 min on 16 vCPUs (AMD EPYC)."]}}